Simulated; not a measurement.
{"formula": "Nb4AlGeC2", "space_group": "P-6m2", "property": "orbital make-up of the electronic states", "method": {"name": "r²SCAN, with Löwdin's projections of the states", "program": "our DFT code", "known_error": "In our tests on 61 crystals, our DFT code and VASP agreed within 0.05 eV on a centre and 1 point on a share nine times in ten, but another choice of orbitals often changes a share by 10 to 60% of itself, and typically moves a centre by 0.1 eV, or by 0.3 for an early metal's d and 0.7 for a metal's p."}, "notes": ["Our DFT code projects the states on free atoms' orbitals, made orthogonal by Löwdin's method, and our own script averages over energy, so counts and shares are approximate.", "A shell's centre is the mean energy of the middle 80% of its filled states, over all its element's atoms, and its marks are the means around their 10% and 90% points. Its count includes its share of the bonds, so a formally empty shell has one too.", "Energies are from the Fermi level, and states are counted down to −17 eV. A shell may have gaps between its marks, so its centre is a mean and needn't be a level. Weight in a distant band can pull a mark far out, and the centre too.", "Densities of states are of both spins, and are converged to about 5%, except beside narrow peaks and in dips. Those at the Fermi level are averaged over about 0.1 eV, so beside a steep edge they take in its tail.", "The rest of the states lies in shells that aren't named, such as most elements' outer s, or in no orbital, as between the atoms. Most metals' empty p shells aren't projected on, so their neighbours' counts and shares take in part of that weight."], "values": {"filled_shells": {"Nb 4d": {"electrons_per_atom": 4.1, "centre_eV": -3.28, "lower_mark_eV": null, "upper_mark_eV": -0.6}, "Al 3p": {"electrons_per_atom": 2.1, "centre_eV": -2.91, "lower_mark_eV": -6.5, "upper_mark_eV": -1.4}, "Ge 4s": {"electrons_per_atom": 1.3, "centre_eV": -9.14, "lower_mark_eV": -10.9, "upper_mark_eV": -5.5}, "Ge 4p": {"electrons_per_atom": 2.7, "centre_eV": -3.42, "lower_mark_eV": -6.9, "upper_mark_eV": -1.1}, "C 2p": {"electrons_per_atom": 3.1, "centre_eV": -4.7, "lower_mark_eV": -6.0, "upper_mark_eV": -3.2}}, "states_at_the_fermi_level_per_eV_per_atom": 0.3, "mean_states_per_eV_per_atom_in_ranges_from_the_fermi_level": {"−1.5 to 0 eV": 0.37, "−0.3 to 0 eV": 0.38, "0 to 0.3 eV": 0.38, "0 to 1.5 eV": 0.5}, "shares_at_the_fermi_level_percent": {"Nb 4d": 77, "Ge 4p": 11, "C 2p": 5, "Al 3p": 4, "Ge 4s": 1, "the rest": 3}, "states_at_the_fermi_level_per_eV_per_atom_of_its_element": {"Nb 4d": 0.47, "Al 3p": 0.088, "Ge 4s": 0.014, "Ge 4p": 0.26, "C 2p": 0.061}}, "structure": {"cell": {"a": 3.179, "c": 13.22}, "sites": [["Nb", "2g", 0, 0, 0.3489], ["Nb", "2h", "1/3", "2/3", 0.1663], ["Al", "1a", 0, 0, 0], ["Ge", "1d", "1/3", "2/3", 0.5], ["C", "2i", "2/3", "1/3", 0.2568]], "relaxed_in": "r²SCAN", "starting_structure": "a calculated one from the Open Quantum Materials Database"}, "ground_state": {"method": "r²SCAN", "program": "our DFT code", "energy_above_hull_meV_per_atom": 46, "magnetic_order": "none"}, "notes_on_the_results": {"notes": ["Part of Nb 4d lies far down, among the s bands, which pull its lower mark down to −7.9 eV, so that isn't given as a value.", "Within 1.5 eV of the Fermi level the density of states, per eV and atom and averaged over about 0.1 eV, is highest (0.69) at +1.30 eV. Within 1.5 eV of the Fermi level it is lowest (0.26) at −0.80 eV."]}, "run_times": {"this_property": ["Our DFT code, r²SCAN single point with density of states (8 atoms, 507 k-points, 2,880-point k-mesh for the density of states): 54 s on 4 vCPUs (AMD EPYC)."]}}